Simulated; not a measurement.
{"formula": "Pd15AuBi4", "space_group": "P4/mmm", "property": "plasma frequency and Fermi velocity", "method": {"name": "r²SCAN", "program": "The DFT code and BoltzTraP2 26.3.1", "known_error": "In our tests on 28 metals, its plasma frequencies missed the measured ones by 13% in the median and were mostly too high, most of all in the magnets Fe and FeSn, at 1.7 and 2.6 times the measured."}, "notes": ["BoltzTraP2 interpolated the bands from 7567 irreducible k-points. The sums over the Fermi surface are at 300 K, without spin–orbit coupling. The plasma frequency is Drude's, unscreened. All electrons are taken to have one mean free path λ, which isn't calculated. Correlations that make electrons heavier are left out."], "structure": {"cell": {"a": 4.081, "c": 20.3}, "sites": [["Pd", "1a", 0, 0, 0], ["Pd", "2e", 0, 0.5, 0.5], ["Pd", "2g", 0, 0, 0.2016], ["Pd", "2g", 0, 0, 0.4005], ["Pd", "4i", 0, 0.5, 0.0957], ["Pd", "4i", 0, 0.5, 0.2986], ["Au", "1c", 0.5, 0.5, 0], ["Bi", "2h", 0.5, 0.5, 0.1885], ["Bi", "2h", 0.5, 0.5, 0.3969]], "relaxed_in": "r²SCAN", "starting_structure": "a calculated one from the Alexandria database"}, "values": {"plasma_frequency_eV": 2.39, "rms_fermi_velocity_1e5_m_per_s": 3.52, "resistivity_times_mean_free_path_1e-16_ohm_m2": 33.6, "lowest_plasma_frequency_eV": 1.85, "highest_plasma_frequency_eV": 2.61, "resistivity_times_mean_free_path_along_best_axis_1e-16_ohm_m2": 28.0, "resistivity_times_mean_free_path_along_worst_axis_1e-16_ohm_m2": 55.8}, "ground_state": {"method": "r²SCAN", "program": "dft", "energy_above_hull_meV_per_atom": 5, "magnetic_order": "none"}, "notes_on_the_results": {"notes": ["The plasma frequency is 2.61 eV in the ab plane and 1.85 along c, with a root mean square of 2.39. On their own k-mesh, these sums have 0.30 states per eV and atom at the Fermi level.", "The resistivity times λ is 28.0 × 10⁻¹⁶ Ω m² in the ab plane and 55.8 along c, with a harmonic mean of 33.6."]}, "run_times": {"this_property": ["r²SCAN single point with band energies, 34 runs (20 atoms, 128 k-points): from 22 s (bands at 180 k-points) to 2.2 min (bands at 504 k-points) on 16 vCPUs, summing to 43 min.", "BoltzTraP2, band interpolation and Boltzmann transport, 6 runs (20 atoms): from 3 s (13 bands, 40 irreducible k-points) to 59 s (13 bands, 2,760 irreducible k-points) on 4 vCPUs (AMD EPYC), summing to 87 s.", "BoltzTraP2, band interpolation and Boltzmann transport (20 atoms, 13 bands, 7,567 irreducible k-points): 5.5 min on 32 vCPUs (AMD EPYC).", "Together these used 15 vCPU-hours."]}}